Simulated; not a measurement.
{"formula": "Y5S7", "space_group": "C2/m", "property": "relaxed structure and formation energy", "method": {"name": "r²SCAN", "program": "dft", "known_error": "On compounds other than oxides and halides in our tests, it missed measured formation enthalpies by 0.06 eV per atom and volumes by 1.6% on average. Its competing phases and elements may have used one too. Put on one zero, their energies agreed within 0.13 meV per atom in nine of ten, but about one magnetic run in fifty ended in another state."}, "notes": ["A learned potential took the relaxation's first steps, and DFT finished it. No distortion of lower symmetry was looked for, except any that an order of spins or orbitals brings, so the crystal may be unstable against one.", "The hull is built from a list of measured and predicted phases of these elements, in the same method. Most of those were relaxed by a learned potential and then loosely by DFT, which in a few left the potential's cell as it was.", "In our tests the cohesive energies of 22 transition metals missed by 0.4 eV per atom on average, and a compound carries its elements' errors in proportion.", "The states at the Fermi level are averaged over about 0.1 eV.", "A label such as Y1 counts that element's sites, in the structure's order.", "The formation energy is relative to hcp Y (ferromagnetic in r²SCAN, unlike the real metal; the moments lower that metal by about 40 meV per Y atom) and orthorhombic S₈.", "Our list of phases has no other structure of this formula, so none was compared."], "structure": {"cell": {"a": 12.852, "b": 3.81, "c": 11.604, "beta": 104.66}, "sites": [["Y", "2a", 0, 0, 0], ["Y", "4i", 0.1118, 0, 0.4215], ["Y", "4i", 0.3005, 0, 0.1877], ["S", "2d", 0, 0.5, 0.5], ["S", "4i", 0.0418, 0, 0.7853], ["S", "4i", 0.2593, 0, 0.6469], ["S", "4i", 0.3412, 0, 0.9484]], "relaxed_in": "r²SCAN", "before_relaxation": {"source": "a calculated one from the Materials Project", "space_group": "C2/m", "cell": {"a": 12.848, "b": 3.81, "c": 11.604, "beta": 104.68}, "sites": [["Y", "2a", 0, 0, 0], ["Y", "4i", 0.1117, 0, 0.4215], ["Y", "4i", 0.3005, 0, 0.1877], ["S", "2d", 0, 0.5, 0.5], ["S", "4i", 0.0414, 0, 0.7851], ["S", "4i", 0.2594, 0, 0.647], ["S", "4i", 0.3412, 0, 0.9486]]}}, "values": {"formation_energy_eV_per_atom": -2.396, "energy_above_hull_meV_per_atom": 1, "cohesive_energy_eV_per_atom": 5.84, "band_gap_eV": 0.0, "states_at_fermi_level_per_eV_per_atom": 0.12, "unenhanced_sommerfeld_coefficient_mJ_per_K2_per_mol_of_atoms": 0.28, "density_g_per_cm3": 4.04, "volume_Å3_per_atom": 22.9, "magnetic_order": "none", "dimensions_of_bonding": 3, "is_polar": false, "nearest_neighbours_Å": {"Y–S": 2.68}, "neighbours": {"Y1 and Y2": "6 S at 2.68 to 2.82 Å [YS₆ octahedron, angles 84 to 96°]", "Y3": "7 S at 2.74 to 2.95 Å", "S1": "4 Y at 2.68 Å", "S2": "4 Y (1 at 2.68, 1 at 2.69 and 2 at 2.74 Å)", "S3": "5 Y (2 at 2.77, 1 at 2.82 and 2 at 2.94 Å)", "S4": "5 Y (2 at 2.75, 2 at 2.83 and 1 at 2.95 Å)"}, "shortest_distances_of_other_pairs_Å": {"Y–Y": 3.77}, "lowest_mixture_of_other_formulas": [{"formula": "Y3S4", "space_group": "C2/m", "share_of_atoms": 0.583, "formation_energy_eV_per_atom": -2.388, "structure_is_by_analogy": true}, {"formula": "Y2S3", "space_group": "Ia-3", "share_of_atoms": 0.417, "formation_energy_eV_per_atom": -2.408, "structure_is_by_analogy": true}], "energy_above_that_mixture_meV_per_atom": 1}, "measured": ["Measured: density 4.18 g/cm³ (X-ray).", "Measured: density 4.09 g/cm³ (x-ray)."], "notes_on_the_results": {"notes": ["Through its 6 S, Y1 shares edges with 8 Y, and corners with 6 Y (Y–S–Y 124 to 158°). Through its 6 S, Y2 shares edges with 6 Y, and corners with 9 Y (Y–S–Y 112 to 180°). Through its 7 S, Y3 shares faces with 2 Y, edges with 6 Y, and corners with 8 Y.", "The Y₂S₃ in the mixture lies 9 meV per atom below a measured form, which is in space group P2_1/m (COD 4030479).", "The relaxed crystal is itself among the listed phases, one from the Materials Project, and the Materials Project or the COD lists a sample in its space group.", "No lower state came from starting with parallel spins."]}, "run_times": {"relaxation_and_ground_state": ["r²SCAN single point, 3 runs (12 atoms): from 7 s (36 k-points, spin-polarised) to 13 s (120 k-points, spin-polarised, light settings) on 4 vCPUs, summing to 31 s.", "r²SCAN single point, 2 runs (12 atoms): 6 s (120 k-points, spin-polarised, light settings) and 13 s (400 k-points) on 16 vCPUs.", "r²SCAN relaxation (12 atoms, 150 k-points, 4 steps): 11 s on 16 vCPUs (AMD EPYC).", "r²SCAN single point with band energies (12 atoms, 160 k-points, bands at 277 k-points): 75 s on 4 vCPUs (Intel Xeon Platinum 8259CL).", "Together these used 15 vCPU-minutes."]}}